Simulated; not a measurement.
{"property": "migration barrier of a dopant or an impurity", "host": "Ge", "host_structure": "diamond-cubic", "guest": "Sn", "defect": "interstitial Sn", "charge": 2, "unpaired_electrons": 0, "choice_of_charge": "A rough first look in r²SCAN tried the charges +4, +2 and 0, and set aside +4, for which it had no lowest form that held its carriers. This one was taken as the lowest of the rest over part of the gap. It needn't be the stable one at a given Fermi level.", "definition": "The highest point of the lowest path that was found on which the guest can travel without end in at least one direction, counted from the defect's lowest form (a form is a relaxed local minimum), at a fixed charge and spin. As for diffusion in equilibrium, the path needn't pass through that form, though a guest that starts there has to get out of it first. The guest may take a host atom's site while that atom stays beside it (within 3.3 Å for the lowest form, unless the path has a lower one, and about 4.7 Å on the way, or 0.3 Å more in the larger cell). It leaves out the energy to form the defect, and any trapping at others.", "method": "Plane-wave PAW DFT in our DFT code, on the host's r²SCAN lattice, with the supercell fixed and all atoms free. Forms were relaxed from many starts and joined by climbing-image elastic bands, in r²SCAN at 420 eV, in 64 sites with 2×2×2 k-points. The search then went on from its low forms and hops in 216 sites with one mean-value k-point. In all it took 86 relaxations and 61 bands in r²SCAN. r²SCAN's barrier is from single points on the deciding structures, at 520 eV with 2×2×2 k-points. HSE06's adds to each of those the change from r²SCAN to HSE06 in the 64-site cell, where both relaxed the forms and the bands. HSE06 had no search of its own. The barrier has no spin polarisation. Single points at 420 eV, with the searches' k-points, then tested the lowest form and the highest saddle against r²SCAN's triplet and, if that lay under 2.5 eV above, against a start with opposite spins. Warnings about magnetism can come from those. A charged cell has a uniform background, and no correction, which would nearly cancel in a barrier. There is no zero-point, thermal, spin–orbit or added dispersion term.", "known_errors": "Against measured barriers of interstitials, r²SCAN missed 13 in covalent semiconductors, mostly silicon, by 0.11 eV on average (at worst 0.75 too low); 5 of H, Li and He in TiO₂, SnO₂ and In₂O₃ by 0.42 eV on average (at worst 1.15 too low); and 10 loosely measured ones, most in nitrides, by 0.43 eV on average (at worst 1.15 too low). HSE06 did about as well. None was of a halogen or in HfO₂, ZrO₂ or Al₂O₃, and a measured barrier can include trapping or be along a harder direction. The search can miss a lower form or path. A second one, with other random starts and twice the effort, moved 3 of 97 barriers by over 0.1 eV. VASP, on the same structures, came within 0.02 eV of 18 r²SCAN barriers of closed-shell defects in hosts with a gap, on average, and 0.11 at worst.", "migration_barrier_eV": {"r2SCAN": 1.29, "HSE06": 1.35}, "r2SCAN_barrier_is_for_travel": "in all three dimensions", "directions": {"about": "These are r²SCAN's as relaxed, and those by extent count from form A. Directions and planes are in the conventional cell, and stand for their equivalents, which together may span more dimensions than one path does. All but the lowest had a lighter search, and so are upper bounds.", "r2SCAN_barriers_by_extent_of_travel_eV": {"in all three dimensions": 1.3}, "if_it_never_rests_on_a_host_site": {"r2SCAN_barrier_eV": 1.41, "from_a_form_whose_r2SCAN_energy_is_eV": 0.56, "which_is": "Sn between the sites. Nearest to the guest are 4 Ge at 2.70 Å and 6 Ge at 2.95 to 2.96 Å."}}, "path": {"about": "Structures and energies here are r²SCAN's as relaxed, before the final single points, and energies count from form A. A letter stands for all of a form's copies by symmetry, and a hop may be taken either way. Up to five of the lowest forms are listed, with those on the path. Other atoms than those named may lie well off their sites.", "forms": {"A": {"r2SCAN_energy_eV": 0.0, "is": "Sn on a site of Ge, with a displaced Ge atom 2.9 Å from it. Nearest to the guest are 4 Ge at 2.59 to 2.70 Å and 1 Ge at 2.94 Å."}, "B": {"r2SCAN_energy_eV": 0.05, "is": "Sn on a site of Ge, with a displaced Ge atom 2.7 Å from it. Nearest to the guest are 5 Ge at 2.58 to 2.73 Å."}, "C": {"r2SCAN_energy_eV": 0.56, "is": "Sn between the sites. Nearest to the guest are 4 Ge at 2.70 Å and 6 Ge at 2.95 to 2.96 Å."}}, "hops": [{"hop": 1, "between": ["B", "A"], "largest_moves": "Ge by 2.5 Å", "r2SCAN_energies_along_it_eV": [0.05, 0.34, 1.2, 0.65, 0.11, 0.01]}, {"hop": 2, "between": ["B", "B"], "largest_moves": "Ge by 2.2 Å, Ge by 2.2 Å and Sn by 2.0 Å", "r2SCAN_energies_along_it_eV": [0.05, 0.23, 0.9, 1.3, 1.02, 0.5, 0.16, 0.05], "is_the_highest": true}], "a_sequence_of_hops_that_repeats": [1, 2, 1], "at_the_highest_saddle": "Nearest to the guest are 2 Ge at 2.52 Å."}, "r2SCAN_as_relaxed_by_sites_in_the_supercell_eV": {"64": 1.31, "216": 1.3, "64, for the larger cell's form and saddle": 1.3}, "structures": {"about": "The cells are the host's r²SCAN ones. The atoms are those within 4.5 Å of the guest, in Å from it, as r²SCAN relaxed them. The saddle needn't lie beside the lowest form.", "space_group": "Fd-3m (227)", "conventional_cell_ang": [[5.675, 0.0, 0.0], [0.0, 5.675, 0.0], [0.0, 0.0, 5.675]], "supercell_ang": [[0.0, -17.025, 0.0], [-17.025, 0.0, 0.0], [0.0, 0.0, -17.025]], "lowest_form": ["Sn 0.00 0.00 0.00", "Ge -1.40 -1.54 1.54", "Ge -1.40 1.54 -1.54", "Ge 1.55 -1.57 -1.56", "Ge 1.55 1.56 1.57", "Ge 2.94 0.00 0.01", "Ge -2.75 0.00 -2.87", "Ge -2.75 2.88 0.00", "Ge -2.75 -2.88 0.00", "Ge -2.75 0.00 2.88", "Ge 0.12 2.88 -2.88", "Ge 0.13 -2.88 2.88", "Ge 0.05 -2.94 -2.93", "Ge 0.05 2.94 2.95", "Ge 3.00 0.00 -2.93", "Ge 3.00 2.93 0.00", "Ge 3.00 -2.93 0.01", "Ge 3.00 -0.01 2.94"], "highest_saddle": ["Sn 0.00 0.00 0.00", "Ge 1.46 1.45 -1.45", "Ge -1.46 -1.45 1.45", "Ge -0.80 2.25 -2.25", "Ge 0.80 -2.25 2.25", "Ge -2.26 -2.26 -0.80", "Ge -2.26 0.80 2.26", "Ge 2.26 -0.80 -2.26", "Ge 2.26 2.26 0.80", "Ge -2.15 0.69 -3.58", "Ge -2.15 3.58 -0.69", "Ge -0.69 -3.58 -2.15", "Ge 0.69 -2.15 -3.58", "Ge 0.69 3.58 2.15", "Ge -0.69 2.15 3.58", "Ge 2.15 -0.69 3.58", "Ge 2.15 -3.58 0.69", "Ge -3.59 -0.69 -2.15", "Ge -3.59 2.15 0.69", "Ge 3.59 -2.15 -0.69", "Ge 3.59 0.69 2.15"]}, "warnings_in_any_run_including_those_set_aside": {"cutoff_below_recommended": "The cutoff of 420 eV is below the recommended 500 eV.", "neb_end_point": "The last end point has a residual force of 0.0656 eV/Å, so the barrier from this end point is underestimated.", "lost_moment": "An atom or the cell lost its initial magnetic moment."}, "run_times": ["a first look at one charge, with several r²SCAN relaxations side by side, in our DFT code (65 atoms): 414 s on 16 vCPUs (AMD EPYC).", "a stretch of the search, which is many r²SCAN relaxations and elastic bands, in our DFT code, 5 runs (65 atoms): 1,621 to 6,742 s each on 16 vCPUs (AMD EPYC).", "r²SCAN single point, in our DFT code, 2 runs (65 atoms): 67 to 71 s each on 16 vCPUs (AMD EPYC).", "a stretch of the search, which is many r²SCAN relaxations and elastic bands, in our DFT code, 2 runs (217 atoms): 833 to 6,449 s each on 32 vCPUs (AMD EPYC).", "r²SCAN single point, at the higher cutoff and on the finer mesh, in our DFT code, 5 runs (217 atoms): 633 to 842 s each on 16 vCPUs (AMD EPYC).", "relaxations in r²SCAN and then in HSE06, in our DFT code, 2 runs (65 atoms): 300 to 352 s each on 16 vCPUs (AMD EPYC).", "elastic bands in r²SCAN and then in HSE06, with their ends' relaxations, in our DFT code, 3 runs (65 atoms): 1,817 to 2,020 s each on 16 vCPUs (AMD EPYC).", "HSE06 single point, in our DFT code (65 atoms): 361 s on 16 vCPUs (AMD EPYC).", "r²SCAN single points that test a closed shell against spin-polarised states, in our DFT code (217 atoms): 746 s on 32 vCPUs (AMD EPYC).", "r²SCAN and HSE06 single points that test a closed shell against spin-polarised states, in our DFT code, 2 runs (65 atoms): 1,822 to 1,924 s each on 16 vCPUs (AMD EPYC).", "r²SCAN and HSE06 single points that test a closed shell against spin-polarised states, in our DFT code (65 atoms): 1,305 s on 32 vCPUs (AMD EPYC)."]}